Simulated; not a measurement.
{"series": "The cleavage of A7 crystals on (0 0 0 1)", "what_changes": "the crystal", "about": "These values are gathered from the members' own records, and the series may have further members that aren't given here. A pair of members is compared in the methods that have both. The methods disagree on it if two put it in opposite orders, each by more than any stated margin, and it's otherwise too close to tell if one is within that margin. Signs are counted likewise. A percentage is null where the mean size is within the margin. Agreement between methods doesn't show that they're right.", "quantities": [{"quantity": "the lowest relaxed work of separation, in J/m²", "methods_and_checks": ["The work of separation is the energy to part the crystal at a cut, per unit area, and so is the sum of the two new faces' energies. The rigid one moves the two sides apart with no atom relaxed, and the traction is its slope with the opening. r²SCAN relaxed a member in VASP 6.6.1 (a patched build), and any other functional is a single point on its structures, strained to its own lattice but for HSE06 and r²SCAN+rVV10. The main method missed its check against published measurements, most of them taken from abstracts or at second hand: Griffith's toughness was off by 64% (1.3 MPa√m) at the median of 12 measured planes of metallic crystals, and too low in 9, as plastic flow adds to the real one, and the order was right in 60% of the pairs whose measurements differ by over 30%. The plane of lowest toughness was one that is seen to cleave most readily in 36 of 47 crystals."], "members": [{"member": "Sb", "r2SCAN": 0.298, "PBEsol": 0.56, "RPBE": 0.078, "r2SCAN+rVV10": 0.593}, {"member": "Bi", "r2SCAN": 0.332, "PBEsol": 0.547, "RPBE": 0.114, "r2SCAN+rVV10": 0.602}], "agreement": {"margin": 0.03, "all methods": {"on_each_member's_sign": {"agree": 2, "disagree": 0}, "on_each_pair's_order": {"agree": 0, "disagree": 0, "too_close_to_tell": 1}}, "PBEsol against r2SCAN": {"on_each_member's_sign": {"agree": 2, "disagree": 0}, "on_each_pair's_order": {"agree": 0, "disagree": 0, "too_close_to_tell": 1}, "mean_difference": 0.239, "mean_absolute_difference_as_percent_of_the_mean_size": 75.7, "mean_absolute_difference_in_changes_between_members_as_percent_of_their_mean_size": 138.2}, "RPBE against r2SCAN": {"on_each_member's_sign": {"agree": 2, "disagree": 0}, "on_each_pair's_order": {"agree": 1, "disagree": 0}, "mean_difference": -0.219, "mean_absolute_difference_as_percent_of_the_mean_size": 69.5, "mean_absolute_difference_in_changes_between_members_as_percent_of_their_mean_size": 5.9}, "r2SCAN+rVV10 against r2SCAN": {"on_each_member's_sign": {"agree": 2, "disagree": 0}, "on_each_pair's_order": {"agree": 0, "disagree": 0, "too_close_to_tell": 1}, "mean_difference": 0.282, "mean_absolute_difference_as_percent_of_the_mean_size": 89.7, "mean_absolute_difference_in_changes_between_members_as_percent_of_their_mean_size": 73.5}}}, {"quantity": "the rigid work of separation, in J/m²", "methods_and_checks": ["The work of separation is the energy to part the crystal at a cut, per unit area, and so is the sum of the two new faces' energies. The rigid one moves the two sides apart with no atom relaxed, and the traction is its slope with the opening. r²SCAN relaxed a member in VASP 6.6.1 (a patched build), and any other functional is a single point on its structures, strained to its own lattice but for HSE06 and r²SCAN+rVV10. The main method missed its check against published measurements, most of them taken from abstracts or at second hand: Griffith's toughness was off by 64% (1.3 MPa√m) at the median of 12 measured planes of metallic crystals, and too low in 9, as plastic flow adds to the real one, and the order was right in 60% of the pairs whose measurements differ by over 30%. The plane of lowest toughness was one that is seen to cleave most readily in 36 of 47 crystals."], "members": [{"member": "Sb", "r2SCAN": 0.298, "PBEsol": 0.551, "RPBE": 0.081, "r2SCAN+rVV10": 0.59}, {"member": "Bi", "r2SCAN": 0.333, "PBEsol": 0.545, "RPBE": 0.116, "r2SCAN+rVV10": 0.598}], "agreement": {"margin": 0.03, "all methods": {"on_each_member's_sign": {"agree": 2, "disagree": 0}, "on_each_pair's_order": {"agree": 0, "disagree": 0, "too_close_to_tell": 1}}, "PBEsol against r2SCAN": {"on_each_member's_sign": {"agree": 2, "disagree": 0}, "on_each_pair's_order": {"agree": 0, "disagree": 0, "too_close_to_tell": 1}, "mean_difference": 0.233, "mean_absolute_difference_as_percent_of_the_mean_size": 73.7, "mean_absolute_difference_in_changes_between_members_as_percent_of_their_mean_size": 117.1}, "RPBE against r2SCAN": {"on_each_member's_sign": {"agree": 2, "disagree": 0}, "on_each_pair's_order": {"agree": 1, "disagree": 0}, "mean_difference": -0.217, "mean_absolute_difference_as_percent_of_the_mean_size": 68.8, "mean_absolute_difference_in_changes_between_members_as_percent_of_their_mean_size": 0.0}, "r2SCAN+rVV10 against r2SCAN": {"on_each_member's_sign": {"agree": 2, "disagree": 0}, "on_each_pair's_order": {"agree": 0, "disagree": 0, "too_close_to_tell": 1}, "mean_difference": 0.278, "mean_absolute_difference_as_percent_of_the_mean_size": 88.3, "mean_absolute_difference_in_changes_between_members_as_percent_of_their_mean_size": 77.1}}}, {"quantity": "the peak of the rigid traction, in GPa", "methods_and_checks": ["The work of separation is the energy to part the crystal at a cut, per unit area, and so is the sum of the two new faces' energies. The rigid one moves the two sides apart with no atom relaxed, and the traction is its slope with the opening. r²SCAN relaxed a member in VASP 6.6.1 (a patched build), and any other functional is a single point on its structures, strained to its own lattice but for HSE06 and r²SCAN+rVV10. The main method missed its check against published measurements, most of them taken from abstracts or at second hand: Griffith's toughness was off by 64% (1.3 MPa√m) at the median of 12 measured planes of metallic crystals, and too low in 9, as plastic flow adds to the real one, and the order was right in 60% of the pairs whose measurements differ by over 30%. The plane of lowest toughness was one that is seen to cleave most readily in 36 of 47 crystals."], "members": [{"member": "Sb", "r2SCAN": 1.53, "PBEsol": 3.45, "RPBE": 0.77, "r2SCAN+rVV10": 2.41}, {"member": "Bi", "r2SCAN": 1.81, "PBEsol": 3.1, "RPBE": 0.82, "r2SCAN+rVV10": 2.63}], "agreement": {"margin": 0.3, "all methods": {"on_each_member's_sign": {"agree": 2, "disagree": 0}, "on_each_pair's_order": {"agree": 0, "disagree": 0, "too_close_to_tell": 1}}, "PBEsol against r2SCAN": {"on_each_member's_sign": {"agree": 2, "disagree": 0}, "on_each_pair's_order": {"agree": 0, "disagree": 0, "too_close_to_tell": 1}, "mean_difference": 1.6, "mean_absolute_difference_as_percent_of_the_mean_size": 96.1, "mean_absolute_difference_in_changes_between_members_as_percent_of_their_mean_size": null}, "RPBE against r2SCAN": {"on_each_member's_sign": {"agree": 2, "disagree": 0}, "on_each_pair's_order": {"agree": 0, "disagree": 0, "too_close_to_tell": 1}, "mean_difference": -0.875, "mean_absolute_difference_as_percent_of_the_mean_size": 52.4, "mean_absolute_difference_in_changes_between_members_as_percent_of_their_mean_size": null}, "r2SCAN+rVV10 against r2SCAN": {"on_each_member's_sign": {"agree": 2, "disagree": 0}, "on_each_pair's_order": {"agree": 0, "disagree": 0, "too_close_to_tell": 1}, "mean_difference": 0.85, "mean_absolute_difference_as_percent_of_the_mean_size": 50.9, "mean_absolute_difference_in_changes_between_members_as_percent_of_their_mean_size": null}}}, {"quantity": "Griffith's toughness at its least, in MPa√m", "methods_and_checks": ["The work of separation is the energy to part the crystal at a cut, per unit area, and so is the sum of the two new faces' energies. The rigid one moves the two sides apart with no atom relaxed, and the traction is its slope with the opening. r²SCAN relaxed a member in VASP 6.6.1 (a patched build), and any other functional is a single point on its structures, strained to its own lattice but for HSE06 and r²SCAN+rVV10. The main method missed its check against published measurements, most of them taken from abstracts or at second hand: Griffith's toughness was off by 64% (1.3 MPa√m) at the median of 12 measured planes of metallic crystals, and too low in 9, as plastic flow adds to the real one, and the order was right in 60% of the pairs whose measurements differ by over 30%. The plane of lowest toughness was one that is seen to cleave most readily in 36 of 47 crystals."], "members": [{"member": "Sb", "r2SCAN": 0.112}, {"member": "Bi", "r2SCAN": 0.085}]}]}